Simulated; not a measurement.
{"formula": "BaSO4", "space_group": "Pnma", "property": "the elastic constants, and the bulk, shear and Young's moduli", "method": {"name": "small strains, starting from the crystal as relaxed in r²SCAN", "program": "VASP 6.6.1", "run_in": "r²SCAN", "as_run": ["VASP strained the relaxed crystal, in r²SCAN."], "in_general": "The cell is strained slightly along each independent direction, its atoms are relaxed, and the elastic constants are read from the stresses, in the ground state's own method and magnetic order. The moduli are Hill's means for a dense polycrystal at 0 K. They say how a perfect crystal gives at first, and nothing of when it yields or breaks. Our DFT code, VASP or ABINIT gives the forces and stresses, and our own scripts fit the constants to them. Outside our DFT code they also relax the atoms, and they correct VASP's stress for its cutoff."}, "notes": ["VASP strained the relaxed crystal, in r²SCAN."], "caution": "Some of these results are doubtful; see the notes after them.", "structure": {"cell": {"a": 8.907, "b": 5.452, "c": 7.176}, "sites": [["Ba", "4c", 0.1846, 0.25, 0.1576], ["S", "4c", 0.0635, 0.25, 0.6906], ["O", "4c", 0.1847, 0.25, 0.5502], ["O", "4c", 0.4137, 0.25, 0.8938], ["O", "8d", 0.0808, 0.0294, 0.8113]], "relaxed_in": "r²SCAN", "starting_structure": "a measured one from the Crystallography Open Database"}, "values": {"bulk_modulus_in_GPa": 58, "shear_modulus_in_GPa": 20, "Young's_modulus_in_GPa": 55}, "notes_on_the_results": {"notes": ["Elastic constants in GPa (atoms relaxed under strains of about 1%, x along a and y in the plane of a and b): C₁₁ = 96.9, C₁₂ = 51.7, C₁₃ = 35.0, C₂₂ = 83.1, C₂₃ = 32.4, C₃₃ = 109, C₄₄ = 7.2, C₅₅ = 28.9, C₆₆ = 25.1.", "A polycrystal, by Hill's mean: bulk modulus 58.4 GPa, shear modulus 20.4 GPa, Young's modulus 54.7 GPa, Poisson's ratio 0.34. The crystal is so anisotropic that the mean is only a rough guide, since Reuss's and Voigt's bounds put the shear modulus between 17.1 and 23.6 GPa."]}, "run_times": {"this_calculation": ["The learned potential PET-OMat, finite-difference Hessian to precondition DFT's relaxation, 7 runs (24 atoms): 12 to 15 s each on 4 vCPUs (Intel Xeon), summing to 94 s.", "VASP, r²SCAN relaxation in a fixed cell for the elastic constants, 7 runs (24 atoms, 48 k-points): from 5.1 min (2 steps) to 19 min (6 steps) on 16 vCPUs, summing to 1.7 h.", "Together these used 27 vCPU-hours."]}}